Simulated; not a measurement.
{"formula": "MgAg3Au2", "space_group": "R32", "property": "relaxed structure and formation energy", "method": {"name": "r²SCAN", "program": "dft", "known_error": "On alloys and other crystals with few anions or none in our tests, it missed measured formation enthalpies by 0.05 eV per atom and volumes by 1.5% on average. Its competing phases and elements may have used any of our builds. Put on one zero, their energies agreed within 0.13 meV per atom in nine of ten, but about one magnetic run in fifty ended in another state."}, "notes": ["A learned potential took the relaxation's first steps, and DFT finished it. No distortion of lower symmetry was looked for, except any that an order of spins or orbitals brings, so the crystal may be unstable against one.", "The values with spin–orbit coupling rest on a further run, with no atom moved. All the others leave it out.", "The hull is built from a list of measured and predicted phases of these elements, in the same method. Most of those were relaxed by a learned potential and then loosely by DFT, which in a few left the potential's cell as it was.", "In our tests the cohesive energies of 22 transition metals missed by 0.4 eV per atom on average, and a compound carries its elements' errors in proportion.", "The states at the Fermi level are averaged over about 0.1 eV.", "The formation energy is relative to hcp Mg, fcc Ag and fcc Au.", "Our list of phases has no other structure of this formula, so none was compared."], "structure": {"cell": {"a": 4.998, "c": 14.457}, "sites": [["Mg", "3a", 0, 0, 0], ["Ag", "9e", 0.6692, 0, 0.5], ["Au", "6c", 0, 0, 0.3316]], "relaxed_in": "r²SCAN", "before_relaxation": {"source": "a calculated one, made by putting other elements into a structure from the Materials Project or the Crystallography Open Database and relaxing it with the learned potential PET-OMat", "space_group": "R32", "cell": {"a": 5.064, "c": 14.484}, "sites": [["Mg", "3a", 0, 0, 0], ["Ag", "9e", 0.6695, 0, 0.5], ["Au", "6c", 0, 0, 0.3314]]}}, "values": {"formation_energy_eV_per_atom": -0.209, "energy_above_hull_meV_per_atom": 34, "cohesive_energy_eV_per_atom": 3.07, "band_gap_eV": 0.0, "states_at_fermi_level_per_eV_per_atom": 0.27, "unenhanced_sommerfeld_coefficient_mJ_per_K2_per_mol_of_atoms": 0.64, "density_g_per_cm3": 11.82, "volume_Å3_per_atom": 17.38, "magnetic_order": "none", "formation_energy_with_spin_orbit_eV_per_atom": -0.212, "band_gap_with_spin_orbit_eV": 0.0, "states_at_fermi_level_with_spin_orbit_per_eV_per_atom": 0.28, "dimensions_of_bonding": 3, "is_polar": false, "nearest_neighbours_Å": {"Ag–Ag": 2.86, "Mg–Au": 2.89}, "neighbours": {"Mg": "6 Au at 2.89 Å and 6 Ag at 2.93 Å [anticuboctahedron]", "Ag": "6 Ag (2 at 2.86 and 4 at 2.90 Å), 4 Au (2 at 2.91 and 2 at 2.94 Å) and 2 Mg at 2.93 Å [anticuboctahedron]", "Au": "3 Mg at 2.89 Å, 3 Au at 2.89 Å and 6 Ag (3 at 2.91 and 3 at 2.94 Å) [anticuboctahedron]"}, "lowest_mixture_of_other_formulas": [{"formula": "Ag8Au", "space_group": "I4/mmm", "share_of_atoms": 0.45, "formation_energy_eV_per_atom": -0.03, "structure_is_from": "Alexandria"}, {"formula": "Mg2Au3", "space_group": "I4/mmm", "share_of_atoms": 0.417, "formation_energy_eV_per_atom": -0.533, "structure_is_from": "Alexandria"}, {"formula": "Ag3Au", "space_group": "Pm-3m", "share_of_atoms": 0.133, "formation_energy_eV_per_atom": -0.059, "structure_is_from": "the Materials Project"}], "energy_above_that_mixture_meV_per_atom": 34}, "notes_on_the_results": {"notes": ["No lower state came from starting with parallel spins."]}, "run_times": {"relaxation_and_ground_state": ["r²SCAN single point, 5 runs (6 atoms): from 11 s (7×7×7 k-mesh, light settings) to 18 s (800 k-points) on 4 vCPUs, summing to 72 s.", "r²SCAN relaxation (6 atoms, 432 k-points, 4 steps): 19 s on 4 vCPUs (Intel Xeon).", "r²SCAN relaxation (6 atoms, 800 k-points, 4 steps): 12 s on 16 vCPUs (AMD EPYC).", "r²SCAN single point with band energies (6 atoms, 448 k-points, bands at 247 k-points): 31 s on 4 vCPUs (AMD EPYC).", "r²SCAN single point with density of states (6 atoms, 200 k-points, 1,600-point k-mesh for the density of states): 28 s on 4 vCPUs (Intel Xeon).", "r²SCAN+SOC single point with density of states (6 atoms, 200 k-points, 1,600-point k-mesh for the density of states): 17 s on 16 vCPUs (AMD EPYC).", "Together these used 18 vCPU-minutes."]}}